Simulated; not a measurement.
{"formula": "TaNi2B2", "space_group": "Cmc2_1", "property": "Bader charges", "method": {"name": "r²SCAN, with Bader's analysis of the density", "program": "our DFT code", "known_error": "In our tests on over 100 crystals, our DFT code's and VASP's mean charges of an element differed by 0.01 e in the median, and by about 0.3 e at most, in perchlorates, where our DFT code's match a calculation with all the electrons."}, "notes": ["Sites are numbered by element in the order of the structure's list, and are given only where an element's atoms differ by 0.05 e or more.", "A Bader charge is not an oxidation state: in a salt it's usually smaller, and in an alloy it also counts how the atoms share the space.", "Our own script averages the atoms' charges, and gives any maximum of the density on a bond between two like atoms of a non-metal or metalloid to those atoms.", "Electrons between the atoms, as in an electride, count as an atom's unless the density has a maximum there.", "The values leave out spin–orbit coupling."], "caution": "The crystal's structure or ground state is in some doubt; see the notes after the results.", "values": {"mean_charges_e": {"Ta": 1.69, "Ni": -0.21, "B": -0.63}, "charges_of_unlike_sites_e": {"B1": -0.58, "B2": -0.68}, "mean_basin_volumes_Å3": {"Ta": 11.9, "Ni": 10.0, "B": 8.2}}, "structure": {"cell": {"a": 3.228, "b": 9.584, "c": 6.242}, "sites": [["Ta", "4a", 0, 0.0851, 0], ["Ni", "4a", 0, 0.189, 0.3928], ["Ni", "4a", 0, 0.382, 0.1518], ["B", "4a", 0, 0.2614, 0.6988], ["B", "4a", 0, 0.4341, 0.8095]], "relaxed_in": "r²SCAN", "starting_structure": "a calculated one from the Alexandria database"}, "ground_state": {"method": "r²SCAN", "program": "our DFT code", "energy_above_hull_meV_per_atom": 35, "magnetic_order": "none"}, "notes_on_the_results": {"notes": ["The remaining notes are on the crystal's structure and ground state.", "Another structure of this formula, one from Alexandria in space group I4/mmm, lies 15 meV per atom below the crystal."]}, "run_times": {"this_property": ["Our DFT code, r²SCAN single point with Bader charges (10 atoms, 960 k-points): 55 s on 4 vCPUs (AMD EPYC)."]}}